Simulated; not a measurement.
{"formula": "SrAu4Cd2", "space_group": "I4/mmm", "property": "surface energy and work function", "of": {"face": "(1 0 1)", "termination": "half a plane of Sr, with Cd at 1.11 Å beneath it as cut"}, "method": {"name": "r²SCAN on a slab", "program": "dft", "known_error": "In our r²SCAN tests, work functions were 0.2 eV too low on average and up to 0.7 (37 faces of 16 crystals), and five elements' mean surface energies within 21% of measurement; compounds' are untested."}, "notes": ["The surface stress is rough: in our test on one face of a metal, it went from 0.8 to 1.9 N/m with the mesh and the thickness.", "The cut leaves half of one plane on each side, and a face that ends in a whole plane can have very different values.", "The cut breaks 18.0 Sr–Au (3.14 to 3.44 Å), 12.0 Au–Cd (2.98 Å), 6.0 Au–Au (3.03 Å) and 3.0 Cd–Cd (2.80 Å) bonds per nm², for the two new faces together.", "The slab is bare and stoichiometric. A learned potential (PET-OMat) chose its cut and starting positions, from which r²SCAN relaxed it. A reconstruction may have been missed, and no other thickness was tried.", "The values leave out spin–orbit coupling."], "values": {"surface_energy_J_per_m2": 0.86, "work_function_eV": 3.18, "tensile_surface_stress_averaged_over_directions_N_per_m": 0.9, "outer_atoms_move_out_from_slab_middle_A": {"Sr": -0.35}}, "structure": {"cell": {"a": 7.252, "c": 5.608}, "sites": [["Sr", "2a", 0, 0, 0], ["Au", "8h", 0.3058, 0.3058, 0], ["Cd", "4d", 0, 0.5, 0.25]], "relaxed_in": "r²SCAN", "starting_structure": "a calculated one from the Materials Cloud three-dimensional crystals database, as copied in the data set Massive Atomic Diversity", "slab": {"atoms": 56, "thickness_A": 17.7, "surface_cell": {"a": 7.25, "b": 9.17, "gamma": 90.0}}}, "ground_state": {"method": "r²SCAN", "program": "dft", "energy_above_hull_meV_per_atom": 0, "magnetic_order": "none"}, "notes_on_the_results": {"notes": ["Another cut of this face gives 0.82 J/m²."]}, "run_times": {"this_property": ["The learned potential PET-OMat, first guess at the structure, which DFT may not use (7 atoms): 8 s on 4 vCPUs (AMD EPYC).", "The learned potential PET-OMat, screening and relaxations of candidate slabs, 4 runs (at most 112 atoms): from 37 s (1 face) to 2.2 min (12 faces) on 16 vCPUs, summing to 4.3 min.", "r²SCAN relaxation in a fixed cell, 5 runs (cell with vacuum, 4 steps): from 37 s (21 atoms, 49 k-points) to 4.8 min (42 atoms, 28 k-points) on 16 vCPUs (Intel Xeon), summing to 10 min.", "r²SCAN single point, 6 runs: from 56 s (14 atoms, 720 k-points) to 3.6 min (42 atoms, 60 k-points, cell with vacuum) on 16 vCPUs, summing to 11 min.", "r²SCAN single point, 3 runs (7 atoms): from 42 s (1,500 k-points) to 1.8 min (1,440 k-points) on 4 vCPUs, summing to 4.1 min.", "r²SCAN single point (14 atoms, 780 k-points): 5 s on one H100 GPU.", "Together these used 7.2 vCPU-hours and 5 s of an H100.", "These runs were for 5 cuts of its faces together."]}}